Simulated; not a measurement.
{"formula": "Ag2OF2", "space_group": "C2/m", "property": "vacancy", "of": {"defect": "O vacancy", "charge": 0}, "method": {"name": "r²SCAN supercell, relaxed in a fixed cell", "program": "dft", "known_error": "In 25 pure metals the vacancy's energy was 0.3 eV from the measured one on average and up to 1.1 eV off, and O's in twelve oxides 0.8 eV and up to 1.9; no alloy or metallic compound was checked, and of magnetic compounds only two oxides, whose O vacancies were 0.3 and 0.9 eV too high."}, "notes": ["It is in an antiferromagnetic supercell of 100 atoms that repeats every 11.4 Å.", "Only the neutral defect was calculated, though in a crystal with a gap a charged one may cost less.", "The remaining notes are on the crystal's structure and ground state.", "Where the moments lie on non-metals, the gap in r²SCAN can be far narrower than a hybrid functional's.", "r²SCAN can choose the wrong magnetic order, or give one to a crystal that really has none."], "caution": "Some of these results are doubtful; see the notes after them.", "structure": {"cell": {"a": 14.534, "b": 3.359, "c": 6.675, "beta": 107.65}, "sites": [["Ag", "4i", 0.1457, 0, 0.3418], ["Ag", "4i", 0.1722, 0, 0.864], ["O", "4i", 0.0021, 0, 0.5951], ["F", "4i", 0.3143, 0, 0.3796], ["F", "4i", 0.3621, 0, 0.9173]], "relaxed_in": "r²SCAN", "starting_structure": "a calculated one from the Alexandria database"}, "values": {"formation_energy_with_its_atom_put_in_its_element_eV": 0.78, "the_same_with_no_atom_moved_eV": 1.97, "element_as": "O₂ molecules", "change_of_net_moment_muB": 0.0}, "ground_state": {"method": "r²SCAN", "program": "dft", "energy_above_hull_meV_per_atom": 63, "magnetic_order": "antiferromagnetic"}, "notes_on_the_results": {"notes": ["Relaxing moves the nearest atom, O, by 0.61 Å inwards. The distances that shorten by 0.4 Å or more, to under 3.6 Å, are 1 Ag–Ag from 4.40 to 2.86 Å, 1 Ag–O from 3.33 to 2.10 Å, 1 Ag–O from 2.58 to 2.11 Å, 1 Ag–O from 3.06 to 2.14 Å, 1 Ag–Ag from 4.40 to 3.04 Å, 1 Ag–F from 4.92 to 2.66 Å and 10 more, which may include new bonds. Further out, 2 Ag and 1 F move by 1.1 to 1.3 Å.", "The crystal's gap in r²SCAN is 0.53 eV, and the vacancy leaves 1.0 empty states in it, about 0.3 eV above the valence band.", "A learned potential (PET-OMat) gave DFT its first guess. It also pushed the atoms around this vacancy to look for other minima, and the lowest that it reached in that way led DFT to the same energy as another starting structure. Also relaxed: the same site from the undistorted crystal, 0.03 eV higher (its largest move is Ag's 1.46 Å and its shortest new contact is Ag–O at 2.06 Å).", "The crystal lies above a mixture that has elemental O, so O's chemical potential in it may be above the element's, which would raise the energy by as much.", "The remaining notes are on the crystal's structure and ground state.", "The crystal's relaxation began in space group P-1 with 10 atoms in the primitive cell, and ended within 0.03 Å of the higher symmetry of space group C2/m."]}, "run_times": {"this_property": ["The learned potential PET-OMat, relaxations of a supercell with a vacancy (99 atoms, 1 defect position): 5.7 min on 16 vCPUs (AMD EPYC).", "r²SCAN relaxation in a fixed cell, 4 runs (8 k-points, spin-polarised): from 4.9 min (99 atoms, 10 steps) to 7.4 min (99 atoms, 15 steps) on 16 vCPUs (AMD EPYC), summing to 24 min.", "r²SCAN single point, 5 runs (spin-polarised): from 11 s (20 atoms, 40 k-points) to 5.4 min (99 atoms, 36 k-points) on 16 vCPUs (AMD EPYC), summing to 13 min.", "Together these used 11 vCPU-hours.", "Its runs, timed or not, include those on the perfect crystal, but not any shared ones behind its element's energy."]}}